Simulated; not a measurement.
{"formula": "CoTcCl6", "space_group": "C2/m", "property": "effective masses", "method": {"name": "r²SCAN+U+rVV10 without spin–orbit coupling or phonons, as the bare bands' conductivity masses, averaged over each edge's carriers at 300 K", "program": "The DFT code and BoltzTraP2 26.3.1"}, "notes": ["A carrier's mass is the harmonic mean over directions.", "The distance to the next band is the least at one k-point, among the states within 0.1 eV of the edge.", "The masses are averaged over magnetic domains.", "The moments are held in their order, which a real crystal may have lost at 300 K. Another order, even of nearly the same energy, can halve or double a heavy mass.", "These masses can depend strongly on the U, and with the same U two codes differed by a quarter in one of our tests. Real carriers in such a crystal may hop as small polarons, which are left out.", "The remaining notes are on the crystal's structure and ground state.", "r²SCAN+U+rVV10 can choose the wrong magnetic order, or give one to a crystal that really has none."], "caution": "Some of these results are doubtful; see the notes after them.", "values": {"electron_mass_mₑ": 33, "electron_masses_by_direction_mₑ": {"along b": 25, "normal to the ab plane": 33, "along a": 47}, "electron_density_of_states_mass_mₑ": 12, "effective_density_of_conduction_states_at_300_K_per_cm3": 1.1e+21, "distance_to_the_next_conduction_band_of_its_spin_eV": 0.02, "hole_mass_mₑ": 4.9, "hole_masses_by_direction_mₑ": {"along b": 4.6, "at 17° from c": 4.6, "at 17° from the normal to the bc plane": 5.8}, "hole_density_of_states_mass_mₑ": 4.2, "effective_density_of_valence_states_at_300_K_per_cm3": 2.1e+20, "distance_to_the_next_valence_band_of_its_spin_eV": 0.02}, "structure": {"cell": {"a": 6.093, "b": 10.578, "c": 5.987, "beta": 89.14}, "sites": [["Co", "2a", 0, 0, 0], ["Tc", "2c", 0, 0, 0.5], ["Cl", "4i", 0.3102, 0, 0.2593], ["Cl", "8j", 0.1511, 0.1542, 0.7395]], "relaxed_in": "r²SCAN+U+rVV10 (U = 2.3 eV on Co)", "starting_structure": "a calculated one from the Alexandria database"}, "ground_state": {"method": "r²SCAN+U+rVV10", "program": "dft", "energy_above_hull_meV_per_atom": 26, "magnetic_order": "antiferromagnetic"}, "notes_on_the_results": {"notes": ["The magnetic cell is twice as large as the crystal's primitive cell. That folds the bands, so the next band can be the same one, brought from another wavevector.", "The remaining notes are on the crystal's structure and ground state.", "In its magnetic order, a distortion shifts atoms by up to 0.03 Å, which is averaged out in the structure that is given.", "The crystal has moments on Tc, which has no U, and in our tests on such compounds the gap in r²SCAN+U+rVV10 was typically a third of HSE06's."], "on_the_method": {"known_error": "We have no test on magnets or on bands as narrow as its electrons' and holes', whose masses depend strongly on the functional and the U, and whose real carriers often hop as small polarons."}}, "run_times": {"this_property": ["r²SCAN+U+rVV10 single point with band energies, 5 runs (16 atoms, 144 k-points, spin-polarised): from 74 s (bands at 76 k-points) to 3.6 min (bands at 320 k-points) on 16 vCPUs, summing to 12 min.", "BoltzTraP2, band interpolation and Boltzmann transport (16 atoms, 14 bands, 367 irreducible k-points): 7 s on 4 vCPUs (AMD EPYC).", "Together these used 3.2 vCPU-hours."]}}